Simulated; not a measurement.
{"step": "BO* → B* + O*", "face": "TaSi₂(10-12)", "about": "Part of a survey of atoms and small clusters of C, B, Si and P, some with N or O, which a precursor or co-reactant might leave in the thermal atomic layer deposition of TaSi2 on itself. The slab was cut from the crystal at rev-vdW-DF2's lattice (a = 4.800, c = 6.586 Å), and is 7.6 Å thick, with its lowest 52% of atoms held and Si outermost. In rev-vdW-DF2 it had the lowest surface energy of 24 endings of 6 low-index faces that aren't polar, each in its smallest cell, at chemical potentials midway between those of the film's equilibria with its two neighbouring solids. In rev-vdW-DF2's tests of this slab with Cl, CO and an adatom, a finer k-mesh than the energies' moved an energy of adsorption by up to 0.009 eV (0.6%), a wider cell (where the site was the same) by 0.01 eV (0.7%), and more held layers by 0.06 eV (3.8%), where the percentages are of those energies' mean size.", "method": "Plane-wave PAW DFT in our DFT code. rev-vdW-DF2 made the structures and vibrations, from starts that learned potentials proposed, and r²SCAN+rVV10, optB88-vdW and RPBE are single points on those structures. optB88-vdW is close kin to rev-vdW-DF2, so their agreement shows little, and RPBE has no dispersion, so it binds large fragments too weakly. A star marks what is adsorbed. Each fragment is alone in its cell on a clean face, where a film that grows is crowded and rough. Energies are electronic, with no zero-point energy unless they say so. The slab is Ta27Si60, with its lowest 45 atoms held, in a cell of 1.53 nm² by 22.5 Å, with a dipole correction. Its k-mesh is 2×2 shifted for structures and 3×3 shifted for energies, which are extrapolated from a Gaussian smearing of 0.2 eV. Each energy had a search for lower electronic states. rev-vdW-DF2's also tested for a magnet, and the other methods have spin only where it found one. Wavenumbers are with the slab held still, so by the reduced mass the stretch of a bond to one of its atoms is too low, by up to about half where that atom is much the lighter. Reactants and products are each at their lowest found, and apart, from runs that aren't among those timed here. Atoms count as bonded within 1.22 times the sum of their covalent radii plus 0.1 Å, and hollows of different stacking aren't told apart.", "search": "The learned potential PET-MAD began 18 scans and 40 guesses with the bonds half made, and refined the lowest, which it also tried at 24 other places. Another learned potential climbed from 32 copies of the lowest tops. DFT tried 4 of the lowest paths, and a lower one may exist. Moves between sites and conformers are taken to be faster than the step. One calculator jumped between all these structures, which is the likely cause of any warning on its trajectory's energy.", "known_errors": ["Against 15 barriers of small molecules on Ru, Rh, Ir and NiAl, derived from measurements (three are those of functionals that match molecular beams, one of them RPBE), the mean absolute error was 0.41 eV (46% of the mean size) in rev-vdW-DF2, 0.50 (55%) in r²SCAN+rVV10, 0.35 (39%) in optB88-vdW and 0.16 (18%) in RPBE. On average rev-vdW-DF2 put the 7 from the gas 0.56 eV (77%) too low, the 5 splittings on the surface 0.29 eV (31%) too low and the 3 recombinations 0.28 eV (22%) too high. In rev-vdW-DF2, 29 differences between them of over 0.2 eV (0.87 on average) were 58% off, and 86% had the right sign. So rev-vdW-DF2 missed our pass mark (0.2 eV and 25%, with differences under 50% off and 85% right in sign). RPBE met it. Trends between faces are barely tested. No measured case had a halogen, a precursor or a large ligand, or was on Mo or a silicide.", "No measured case had B, Si, P, a bare cluster or a C–C scission, and the error in an energy of formation grows with each atom.", "A random 162 steps were searched again on PET-MAD alone, about three times as hard and from another seed. In rev-vdW-DF2 its top was over 0.1 eV lower (about 14% of a typical barrier) in 24, and that much higher in 11. Only 10 of the lower ones were converged saddles that lead to the products, and those were at most 0.5 eV lower.", "As a test of the program alone, VASP made r²SCAN+rVV10 single points on the same structures for 1099 steps of smaller fragments without spin. Its barriers differed from our DFT code's by a mean 0.004 eV (0.6% of their mean size), and by at most 0.03."], "outcome": "The top is a saddle that was converged on DFT's forces, with a negative curvature along its mode. DFT relaxations from its two sides gave the structures before and after it. Those could stop at 0.05 eV/Å, so either may be a shelf and no true minimum.", "top_above_the_reactants_eV": {"rev-vdW-DF2": 0.72, "r²SCAN+rVV10": 0.79, "optB88-vdW": 0.68, "RPBE": 0.69, "range": "0.11 eV, 15% of their mean size (0.11 eV without RPBE)"}, "reaction_energy_eV": {"rev-vdW-DF2": -0.63, "r²SCAN+rVV10": -0.66, "optB88-vdW": -0.74, "RPBE": -0.57, "range": "0.17 eV, 26% of their mean size (0.11 eV without RPBE)", "signs": "agree"}, "rates": {"about": "By transition-state theory, at kT/h over the highest in free energy of the top and the two sides, with no tunnelling, diffusion or count of equivalent paths. Where two fragments meet, a constant is per site, and is to be multiplied by both coverages. The adsorbate's atoms vibrate harmonically on a rigid slab, with imaginary modes and those under 50 cm⁻¹ raised to that, which understates the entropy of what is loosely bound.", "°C": [200, 300, 400], "forward": {"rev-vdW-DF2_zero_point_change_to_the_top_eV": -0.03, "rev-vdW-DF2_prefactor_over_the_top_at_300_°C_per_s": "4.4e+12", "log10_rate_constant_per_s": {"rev-vdW-DF2": [5.2, 6.5, 7.4], "r²SCAN+rVV10": [4.5, 5.9, 7.0], "optB88-vdW": [5.7, 6.9, 7.8], "RPBE": [5.6, 6.8, 7.7], "range": [1.2, 1.0, 0.8], "range_without_RPBE": [1.2, 1.0, 0.8]}}, "backward": {"rev-vdW-DF2_zero_point_change_to_the_top_eV": -0.02, "rev-vdW-DF2_prefactor_over_the_top_at_300_°C_per_s": "7.1e+12", "log10_rate_constant_per_s": {"rev-vdW-DF2": [-1.4, 1.1, 2.9], "r²SCAN+rVV10": [-2.5, 0.2, 2.1], "optB88-vdW": [-2.0, 0.6, 2.4], "RPBE": [-0.3, 2.0, 3.6], "range": [2.2, 1.8, 1.5], "range_without_RPBE": [1.1, 0.9, 0.8]}}}, "in_rev-vdW-DF2": {"apart": {"BO*": "B to 1 Si and 2 Ta; O to 1 Si and 1 Ta", "B*": "B to 3 Si and 3 Ta", "O*": "O to 1 Si and 2 Ta"}, "along_the_path": {"before": {"eV_against_the_top_on_the_structures_mesh": -0.72, "parting_B1–O2_Å": 1.37, "bonded": "B to 1 Si and 2 Ta; O to 1 Si and 1 Ta"}, "top": {"eV_against_the_top_on_the_structures_mesh": 0.0, "parting_B1–O2_Å": 2.12, "bonded": "B to 3 Si and 3 Ta; O to 1 Si and 1 Ta"}, "after": {"eV_against_the_top_on_the_structures_mesh": -0.18, "parting_B1–O2_Å": 2.65, "bonded": "B to 3 Si and 3 Ta; O to 1 Si and 1 Ta"}}, "at_the_top": {"bonds_to_the_slab_Å": {"B1–Si(s)": [1.95, 1.97, 2.22], "B1–Ta(s)": [2.51, 2.53, 2.54], "O2–Si(s)": [1.68], "O2–Ta(s)": [2.1]}, "bader_charge_e": -2.78, "bader_charges_e": {"B1": -1.43, "O2": -1.35}, "work_function_eV": {"clean": 4.94, "with_it": 4.91}, "d_band_centre_of_the_bonded_atoms_when_clean_eV": 0.61, "largest_move_of_a_slab_atom_Å": 0.41, "wavenumbers_cm-1": "203i 292 384 478 619 654", "structure_Å": "B1 0.00 0.00 -0.36; O2 1.19 -1.14 0.97; Si(s) 0.37 -0.25 -2.25; Ta(s) 1.04 2.13 -1.17; Ta(s) -2.03 -1.28 -1.18; Ta(s) 2.41 -0.70 -0.67; Si(s) -1.52 1.25 -0.21; Si(s) 0.06 -2.14 0.24"}}, "notes_on_the_results": {"doubts": ["O* moves an atom of the slab by 0.77 Å, so it doesn't simply lie on the face as that was cut."]}, "run_times": ["a search for a fragment's poses with the learned potential PET-MAD (89 atoms): 120 s on 16 vCPUs (Intel Xeon).", "a search for a step's saddles with the learned potential PET-MAD (89 atoms): 1,124 s on 16 vCPUs (Intel Xeon).", "rev-vdW-DF2 search for a saddle and its ends in our DFT code, with the learned potential PET-MAD choosing the steps, 2 runs (89 atoms): 916 to 1,252 s each on 16 vCPUs (AMD EPYC, Intel Xeon).", "rev-vdW-DF2 relaxation of a slab in our DFT code (87 atoms): 36 s on 16 vCPUs (AMD EPYC).", "rev-vdW-DF2 single point on a slab in our DFT code, with a search for lower electronic states, 3 runs (87 to 89 atoms): 24 to 399 s each on 16 vCPUs (AMD EPYC, Intel Xeon).", "r²SCAN+rVV10 single point on a slab in our DFT code, with a search for lower electronic states, 2 runs (87 to 89 atoms): 109 to 198 s each on 16 vCPUs (AMD EPYC).", "optB88-vdW single point on a slab in our DFT code, with a search for lower electronic states, 2 runs (87 to 89 atoms): 45 to 60 s each on 16 vCPUs (AMD EPYC).", "RPBE single point on a slab in our DFT code, with a search for lower electronic states, 2 runs (87 to 89 atoms): 39 to 66 s each on 16 vCPUs (AMD EPYC).", "searches for saddles and their ends with a learned potential, and not DFT (89 atoms): 6 s on one shared H100.", "rev-vdW-DF2 force constants of an adsorbate by finite differences in our DFT code (89 atoms): 230 s on 16 vCPUs (AMD EPYC)."]}